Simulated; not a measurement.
{"formula": "K2GeF6", "space_group": "P-3m1", "property": "point defect", "of": {"defect": "Sr on K's site"}, "method": {"name": "r²SCAN supercell at one k-point, searched from several starting structures in PBEsol, corrected for its size, and set against HSE06's band edges", "program": "VASP 6.6.1, with our DFT code for the band edges and the permittivity, and pydefect 0.10.1 for the correction"}, "notes": ["Charges from +1 to −1 were calculated, in a supercell of 54 atoms whose images lie 9.7 Å apart. There, at one mean-value k-point, away from Γ, VASP relaxed eleven defect structures with PBEsol, and then, with r²SCAN, the best at each charge that the defect held. A relaxation stops, often at its first step in the second functional, once it is predicted to gain under 4 meV more in the first or 8 meV in the second, and that gain is counted. One that runs out of steps may have up to 50 meV left. The size correction (after Kumagai and Oba) uses a static permittivity of 5.7 to 7.5 by axis.", "The remaining notes are on the crystal's structure and ground state.", "The gap of a halide in r²SCAN is typically 25 to 35% too narrow, by our tests."], "caution": "Some of these results are doubtful; see the notes after them.", "structure": {"cell": {"a": 5.61, "c": 4.614}, "sites": [["K", "2d", "1/3", "2/3", 0.2991], ["Ge", "1a", 0, 0, 0], ["F", "6i", 0.1539, 0.8461, 0.7805]], "relaxed_in": "r²SCAN", "starting_structure": "a measured one from the Crystallography Open Database"}, "values": {"host_band_gap_eV": 8.74, "stable_charges": null, "transition_levels": [{"charges": "+1/0", "above_valence_band_eV": null, "below_conduction_band_eV": null}, {"charges": "0/-1", "above_valence_band_eV": null, "below_conduction_band_eV": null}], "formation_energy_with_fermi_level_at_valence_band_top_eV": {"+1": -5.08, "0": null, "-1": 9.0}, "formation_energy_with_fermi_level_in_mid_gap_eV": -0.7, "growth_for_these_energies": {"favours_the_defect": "most", "chemical_potentials_from_elements_at_0_K_eV": {"Sr": -5.76, "K": -3.06}, "in_equilibrium_with": ["elemental Ge", "solid SrF₂ from the Materials Project", "solid SrGeF₆ (structure by analogy)"]}, "unpaired_electrons": {"+1": 0, "0": 1, "-1": 0}}, "ground_state": {"method": "r²SCAN", "program": "our DFT code", "energy_above_hull_meV_per_atom": 0, "magnetic_order": "none"}, "notes_on_the_results": {"notes": ["Aligned by the mean electrostatic potential, HSE06's valence-band top lies 1.13 eV below r²SCAN's, and its conduction-band bottom 0.37 eV above r²SCAN's, whose gap is 7.24 eV with the supercell's settings. Unless it is said below, a deep level stays put while those edges move, so its depth changes by that edge's shift.", "The charges' crossing (+1/−1) lies 7.04 eV above the valence-band top.", "At a charge of +1, it has 12 F at 2.68 to 2.90 Å, where K had 12 F at 2.82 to 2.96 Å. At a charge of −1, it has 11 F at 2.42 to 2.99 Å, where K had 12 F at 2.82 to 2.96 Å (of which 1 F is now 3.03 Å away), and lies 0.3 Å off the site. At a charge of 0 the defect has the localised electron. 41% of its orbital is on one Ge, with 55% in all on six F nearby. The Ge's 6 bonds to F, of 1.81 to 1.83 Å, lengthen by between 0.12 and 0.21 Å.", "The following capture's numbers are only for information, and aren't settled, since the energy of one of its two charges isn't. At a charge of 0 the defect can capture a hole from the valence-band top, which frees 6.23 eV. The atoms then move, by 3.4 amu^½ Å in mass-weighted distance, and give 2.61 eV to phonons, so the emission peaks at 3.62 eV. Of that relaxation, 0.66 eV is the correction for the cell's size, mostly for the ions' polarisation beyond it. The motion and its forces are only those within the cell. By the forces that set off that motion, the phonons' mean energy is 54 meV, and so the Huang–Rhys factor is 49. That makes the band 0.88 eV wide at half its height in the cold, and 1.00 eV at 300 K. The two states' parabolas cross 1.3 eV up, which is the classical barrier to capture without light. Any error in HSE06's gap passes into these energies.", "At a charge of 0 the electron is loosely trapped. In our tests such ones came out up to 1.1 eV deeper than in HSE06, so that charge's energy and levels aren't settled.", "These numbers aren't settled, and are only for information. The charges that came out stable are +1, 0 and −1. With the Fermi level at the valence-band top, the formation energy came out at 1.15 eV at a charge of 0. A localised carrier's energy is from an orbital of the distorted cell without it, and moves with its band edge from r²SCAN to HSE06. Counted from the valence-band top, the runs put the level (+1/0) at 6.23 eV and the level (0/−1) at 7.85 eV.", "F₂ is taken as no richer than at 1000 K and 1 bar, and all else is at 0 K. With the Fermi level less than 5.08 eV above the valence-band top its energy is below zero, so it would form until it had pushed the Fermi level back.", "Only the nearest neighbours are listed, so longer bonds may be left out. HSE06 often makes so wide a gap too narrow, by a few tenths of an eV or, in the widest, by over 2 eV, so levels may lie further from one edge or both than is given, and one just inside the true gap may be missed. The edges' error also passes into the formation energies of charged states, and of those with a shallow or localised carrier."], "on_the_method": {"known_error": "Twenty donors' levels were 0.15 eV from measured ones on average, but the seven deeper than 0.1 eV were 0.4 off and the worst 1.4; formation energies were 0.5 eV off for Schottky and Frenkel pairs, nearly all in halides, and a like calculation of neutral oxygen vacancies was 0.8 eV off."}}, "run_times": {"this_property": ["Our DFT code, r²SCAN single point (9 atoms, 80 k-points): 5 s on 4 vCPUs (AMD EPYC).", "Our DFT code, HSE06 single point with band energies (9 atoms, 48 k-points, bands at 2 k-points): 18 s on 16 vCPUs (AMD EPYC).", "Our DFT code, r²SCAN single point with band energies (9 atoms, 175 k-points, bands at 4 k-points): 7 s on 4 vCPUs (AMD EPYC).", "Our DFT code, r²SCAN DFPT Γ-point phonons, permittivity and Born charges with their ground state (9 atoms, 80 k-points, further k-points of its own for the field's response): 13 s on 16 vCPUs (AMD EPYC).", "pydefect, finite-size charge corrections, 14 runs: 2 to 3 s each on 4 vCPUs, summing to 30 s.", "Its runs, timed or not, include those on the perfect crystal, and any on an element, but not those behind its hull of competing phases."]}}